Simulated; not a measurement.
{"formula": "ZrPd", "space_group": "Cmcm", "property": "an error bar on a formation energy", "method": {"name": "BEEF-vdW's ensemble, starting from the crystal as relaxed in r²SCAN", "program": "VASP 6.6.1", "settings": {"compare": "elements"}, "run_in": "BEEF-vdW", "as_run": ["Energies in BEEF-vdW, by VASP. Each spread is one standard deviation over its ensemble of functionals, with the structures and densities held.", "The crystal was relaxed again in BEEF-vdW, without spin, as its ground state had no moments, and its volume grew by 1.7%."], "by_quantity": ["formation energy: BEEF-vdW, with its ensemble's spread"], "in_general": "The crystal, its elements and competing phases are relaxed in BEEF-vdW, which has an ensemble of variants (Wellendorff et al., 2012). All variants are GGAs with the same dispersion, so their spread misses shared errors. Of our 124 nonmagnetic compounds, 65% had a measured enthalpy within one spread. BEEF-vdW's formation enthalpies averaged 0.18 eV per atom too shallow for insulators, 0.12 for carbides, nitrides and borides, and about right for intermetallics. VASP gives the energies, their parts, forces and stresses, and ASE makes the ensemble's members from the parts. Our own scripts step the structures to their minima, take differences between phases, and work out the members' spread and shares."}, "notes": ["Energies in BEEF-vdW, by VASP. Each spread is one standard deviation over its ensemble of functionals, with the structures and densities held.", "It wasn't set against any competing phase."], "structure": {"cell": {"a": 3.369, "b": 10.413, "c": 4.338}, "sites": [["Zr", "4c", 0, 0.1408, 0.25], ["Pd", "4c", 0, 0.4109, 0.25]], "relaxed_in": "r²SCAN", "starting_structure": "a calculated one from the Materials Project"}, "values": {"formation_energy_in_BEEF-vdW_in_eV_per_atom": -0.603, "spread_of_the_formation_energy_over_BEEF-vdW's_ensemble_in_eV_per_atom": 0.118}, "notes_on_the_results": {"notes": ["The crystal was relaxed again in BEEF-vdW, without spin, as its ground state had no moments, and its volume grew by 1.7%.", "Formation energy: −0.603 eV per atom, with a spread of 0.118, from hcp Zr (space group P6_3/mmc) and fcc Pd (space group Fm-3m, ferromagnetic in BEEF-vdW, unlike the real metal)."], "on_the_method": {"uncertainty_of_the_calculation": {"formation energy": "0.12 eV per atom"}}}, "run_times": {"this_calculation": ["VASP, BEEF-vdW single point (4 atoms, 72 k-points, light settings): 54 s on 16 vCPUs (Intel Xeon).", "The learned potential PET-OMat, finite-difference Hessian to precondition DFT's relaxation, 2 runs (4 atoms): 7 to 8 s each on 4 vCPUs (Intel Xeon).", "VASP, BEEF-vdW relaxation, 2 runs (4 atoms): 4.1 min (240 k-points, 8 steps) and 9.1 min (1,440 k-points, 4 steps) on 16 vCPUs (AMD EPYC).", "VASP, BEEF-vdW single point with its error ensemble, 3 runs: from 27 s (2 atoms, 3,179 k-points) to 3.0 min (4 atoms, 1,440 k-points) on 16 vCPUs (AMD EPYC), summing to 4.3 min.", "Together these used 4.9 vCPU-hours."]}}